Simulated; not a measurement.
{"series": "Crystals of Al with 3 ligands bound by 1 H, 1 ligand bound by 1 N", "what_changes": "the ligands, or the crystal's form", "about": "These values are gathered from the members' own records, and the series may have further members that aren't given here. A pair of members is compared in the methods that have both. The methods disagree on it if two put it in opposite orders, each by more than any stated margin, and it's otherwise too close to tell if one is within that margin. Signs are counted likewise. A percentage is null where the mean size is within the margin. Agreement between methods doesn't show that they're right.", "quantities": [{"quantity": "the static energy of sublimation, in kJ/mol", "methods_and_checks": ["Plane-wave PAW DFT in VASP 6.6.1, at 520 eV, without spin–orbit coupling. rev-vdW-DF2 relaxed the crystal, with its cell and in its starting symmetry unless a mode at Γ proved clearly unstable, and the free molecule. r²SCAN-D4, r²SCAN+rVV10 and, in all but the dearest crystals, PBE0-D4 are single points on those structures. The compound is taken to stay this crystal and to evaporate whole: melting, other crystal forms, the loss of a ligand and decomposition weren't calculated, so a value doesn't show that it can be sublimed. In a check against measurements, rev-vdW-DF2 met our marks for enthalpies and temperatures, but missed our mark for changes between like compounds. They're mostly halides, carbonyls, cyclopentadienyls and β-diketonates, with no amide or alkoxide. Some vibrations, single points and gases' shapes were redone after its first scores. On 69 measured crystals the enthalpy's mean error was 13% in rev-vdW-DF2, 13% in r²SCAN-D4, 19% in r²SCAN+rVV10 and 11% in PBE0-D4, with biases of +8%, +3%, +17% and +3%. Part of that is the measurements', as two of one compound differ by 13% on average, in the 39 that have several. In rev-vdW-DF2 the change between 92 like pairs was off by 14 kJ/mol (81% of its mean size), with the right sign in 40 of the 53 changes of 10 kJ/mol or more. On 29, the kelvins at which a measured pressure is reached were off by 8%, 12%, 8% and 12%, in that order of methods, and the pressures by a mean 1.0, 1.6, 1.0 and 1.7 powers of ten. For the 16 metal-organics, hypothetical packings included, log10 of the calculated pressure over the measured one averaged +1.2, +1.9, +0.1 and +2.4, and 9 M(acac)3's entropies of sublimation were 12 to 20% too high, which r²SCAN+rVV10's high enthalpies offset. Hypothetical packings were off by 24% in 25 enthalpies and 15% in 6 temperatures, in rev-vdW-DF2. The worst temperature, ZrBr4's, was off by -44%."], "members": [{"member": "Al(C2H7N)H3 (C2H7N is CNC) in P2_1/c, COD 7010704", "rev-vdW-DF2": 91.7, "r²SCAN-D4": 89.3, "r²SCAN+rVV10": 93.6, "PBE0-D4": 90.2}, {"member": "Al(NMe3)H3 (NMe3 is CN(C)C) in R3m, hypothetical, packed as its analogue in COD 7027051", "note": "The crystal has an imaginary mode, of 50i cm⁻¹, so the entropy is less sure, and a lower structure may lie near.", "rev-vdW-DF2": 71.8, "r²SCAN-D4": 66.0, "r²SCAN+rVV10": 71.4, "PBE0-D4": 65.3}, {"member": "Al(tmeda)H3 (tmeda is CN(C)CCN(C)C) in P2_1/c, COD 7022533", "note": "Its crystal is joined without end, and has no separate molecules. The series' name and static energies go by its monomer.", "rev-vdW-DF2": 120.6, "r²SCAN-D4": 114.6, "r²SCAN+rVV10": 125.5, "PBE0-D4": 109.8}, {"member": "Al(C7H18N2)H3 (C7H18N2 is CN(C)CCCN(C)C) in Pbca, COD 7022534", "note": "Its crystal is joined without end, and has no separate molecules. The series' name and static energies go by its monomer.", "rev-vdW-DF2": 126.1, "r²SCAN-D4": 119.5, "r²SCAN+rVV10": 131.4, "PBE0-D4": 114.3}], "agreement": {"margin": 2.0, "all methods": {"on_each_member's_sign": {"agree": 4, "disagree": 0}, "on_each_pair's_order": {"agree": 6, "disagree": 0}}, "r²SCAN-D4 against rev-vdW-DF2": {"on_each_member's_sign": {"agree": 4, "disagree": 0}, "on_each_pair's_order": {"agree": 6, "disagree": 0}, "mean_difference": -5.2, "mean_absolute_difference_as_percent_of_the_mean_size": 5.1, "mean_absolute_difference_in_changes_between_members_as_percent_of_their_mean_size": 6.7}, "r²SCAN+rVV10 against rev-vdW-DF2": {"on_each_member's_sign": {"agree": 4, "disagree": 0}, "on_each_pair's_order": {"agree": 6, "disagree": 0}, "mean_difference": 2.93, "mean_absolute_difference_as_percent_of_the_mean_size": 3.0, "mean_absolute_difference_in_changes_between_members_as_percent_of_their_mean_size": 10.5}, "PBE0-D4 against rev-vdW-DF2": {"on_each_member's_sign": {"agree": 4, "disagree": 0}, "on_each_pair's_order": {"agree": 6, "disagree": 0}, "mean_difference": -7.65, "mean_absolute_difference_as_percent_of_the_mean_size": 7.5, "mean_absolute_difference_in_changes_between_members_as_percent_of_their_mean_size": 18.4}}}, {"quantity": "the temperature at which the crystal's vapour pressure is 133 Pa, in K", "methods_and_checks": ["Plane-wave PAW DFT in VASP 6.6.1, at 520 eV, without spin–orbit coupling. rev-vdW-DF2 relaxed the crystal, with its cell and in its starting symmetry unless a mode at Γ proved clearly unstable, and the free molecule. r²SCAN-D4, r²SCAN+rVV10 and, in all but the dearest crystals, PBE0-D4 are single points on those structures. The compound is taken to stay this crystal and to evaporate whole: melting, other crystal forms, the loss of a ligand and decomposition weren't calculated, so a value doesn't show that it can be sublimed. Every method shares rev-vdW-DF2's harmonic vibrations. The crystal has no thermal expansion or disorder, which overstates the entropy of sublimation and the pressure. The gas is ideal, with one conformer and any mirror image. Above its melting point the real pressure is the liquid's, which is lower. In a check against measurements, rev-vdW-DF2 met our marks for enthalpies and temperatures, but missed our mark for changes between like compounds. They're mostly halides, carbonyls, cyclopentadienyls and β-diketonates, with no amide or alkoxide. Some vibrations, single points and gases' shapes were redone after its first scores. On 69 measured crystals the enthalpy's mean error was 13% in rev-vdW-DF2, 13% in r²SCAN-D4, 19% in r²SCAN+rVV10 and 11% in PBE0-D4, with biases of +8%, +3%, +17% and +3%. Part of that is the measurements', as two of one compound differ by 13% on average, in the 39 that have several. In rev-vdW-DF2 the change between 92 like pairs was off by 14 kJ/mol (81% of its mean size), with the right sign in 40 of the 53 changes of 10 kJ/mol or more. On 29, the kelvins at which a measured pressure is reached were off by 8%, 12%, 8% and 12%, in that order of methods, and the pressures by a mean 1.0, 1.6, 1.0 and 1.7 powers of ten. For the 16 metal-organics, hypothetical packings included, log10 of the calculated pressure over the measured one averaged +1.2, +1.9, +0.1 and +2.4, and 9 M(acac)3's entropies of sublimation were 12 to 20% too high, which r²SCAN+rVV10's high enthalpies offset. Hypothetical packings were off by 24% in 25 enthalpies and 15% in 6 temperatures, in rev-vdW-DF2. The worst temperature, ZrBr4's, was off by -44%."], "members": [{"member": "Al(C2H7N)H3 (C2H7N is CNC) in P2_1/c, COD 7010704", "rev-vdW-DF2": 358.0, "r²SCAN-D4": 348.0, "r²SCAN+rVV10": 367.0, "PBE0-D4": 352.0}, {"member": "Al(NMe3)H3 (NMe3 is CN(C)C) in R3m, hypothetical, packed as its analogue in COD 7027051", "note": "The crystal has an imaginary mode, of 50i cm⁻¹, so the entropy is less sure, and a lower structure may lie near.", "rev-vdW-DF2": 330.0, "r²SCAN-D4": 302.0, "r²SCAN+rVV10": 329.0, "PBE0-D4": 299.0}, {"member": "Al(tmeda)H3 (tmeda is CN(C)CCN(C)C) in P2_1/c, COD 7022533", "note": "Its crystal is joined without end, and has no separate molecules. The series' name and static energies go by its monomer.", "rev-vdW-DF2": 408.0, "r²SCAN-D4": 386.0, "r²SCAN+rVV10": 426.0, "PBE0-D4": 369.0}], "agreement": {"margin": 5.0, "all methods": {"on_each_member's_sign": {"agree": 3, "disagree": 0}, "on_each_pair's_order": {"agree": 3, "disagree": 0}}, "r²SCAN-D4 against rev-vdW-DF2": {"on_each_member's_sign": {"agree": 3, "disagree": 0}, "on_each_pair's_order": {"agree": 3, "disagree": 0}, "mean_difference": -20.0, "mean_absolute_difference_as_percent_of_the_mean_size": 5.5, "mean_absolute_difference_in_changes_between_members_as_percent_of_their_mean_size": 23.1}, "r²SCAN+rVV10 against rev-vdW-DF2": {"on_each_member's_sign": {"agree": 3, "disagree": 0}, "on_each_pair's_order": {"agree": 3, "disagree": 0}, "mean_difference": 8.67, "mean_absolute_difference_as_percent_of_the_mean_size": 2.6, "mean_absolute_difference_in_changes_between_members_as_percent_of_their_mean_size": 24.4}, "PBE0-D4 against rev-vdW-DF2": {"on_each_member's_sign": {"agree": 3, "disagree": 0}, "on_each_pair's_order": {"agree": 3, "disagree": 0}, "mean_difference": -25.3, "mean_absolute_difference_as_percent_of_the_mean_size": 6.9, "mean_absolute_difference_in_changes_between_members_as_percent_of_their_mean_size": 42.3}}}]}